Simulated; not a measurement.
{"formula": "C12H18Br4", "space_group": "Cc", "property": "doping limits", "method": {"name": "r²SCAN+rVV10 supercells of the charged native defects, at one k-point, corrected for their size, and set against HSE06's band edges", "program": "VASP 6.6.1, with our DFT code for the band edges and the permittivity, and pydefect 0.10.1 for the correction", "known_error": "Where two crystals' limits differed by 0.75 eV or more, the one with the lower value had reached the higher measured carrier density in 26 of 26 p-type pairs, mostly against three oxides, and 36 of 47 n-type ones, and in wide gaps the limits can be too hopeful by 0.7 eV or more."}, "notes": ["A limit is the Fermi level at which the first of these native defects costs nothing, and says nothing of whether a dopant dissolves or is shallow. The growth may be as rich in Br as the element is at 0 K, and isn't limited by the hot gas.", "The remaining notes are on the crystal's structure and ground state.", "In a crystal of molecules, the gap in r²SCAN+rVV10 was typically 35 to 45% narrower than by G₀W₀ in our tests."], "caution": "Some of these results are doubtful; see the notes after them.", "values": {"host_band_gap_eV": 5.36, "p_type_limit_above_valence_band_eV": null, "n_type_limit_below_conduction_band_eV": 2.82, "growth_for_these_limits": "the only one that competing phases leave"}, "structure": {"cell": {"a": 6.545, "b": 31.113, "c": 7.548, "beta": 108.2}, "sites": [["C", "4a", 0, 0.0491, 0], ["C", "4a", 0.0085, 0.0815, 0.685], ["C", "4a", 0.1967, 0.1051, 0.2447], ["C", "4a", 0.2086, 0.1086, 0.7373], ["C", "4a", 0.2106, 0.0658, 0.1306], ["C", "4a", 0.2081, 0.1514, 0.7276], ["C", "4a", 0.3346, 0.1904, 0.0943], ["C", "4a", 0.3914, 0.2121, 0.9366], ["C", "4a", 0.3915, 0.4221, 0.3332], ["C", "4a", 0.4026, 0.1796, 0.7861], ["C", "4a", 0.4097, 0.1286, 0.3313], ["C", "4a", 0.4786, 0.1535, 0.1872], ["H", "4a", 0.0342, 0.3948, 0.899], ["H", "4a", 0.021, 0.017, 0.9513], ["H", "4a", 0.0443, 0.2709, 0.4905], ["H", "4a", 0.0487, 0.34, 0.3345], ["H", "4a", 0.0436, 0.0492, 0.6457], ["H", "4a", 0.0539, 0.1681, 0.6786], ["H", "4a", 0.0766, 0.1268, 0.1556], ["H", "4a", 0.1312, 0.0956, 0.3552], ["H", "4a", 0.1702, 0.1782, 0.043], ["H", "4a", 0.2333, 0.4362, 0.2646], ["H", "4a", 0.2682, 0.2361, 0.8747], ["H", "4a", 0.3184, 0.0707, 0.0474], ["H", "4a", 0.3629, 0.0918, 0.784], ["H", "4a", 0.3642, 0.3899, 0.3804], ["H", "4a", 0.3941, 0.1505, 0.4391], ["H", "4a", 0.3921, 0.4044, 0.0615], ["H", "4a", 0.4161, 0.1984, 0.6675], ["H", "4a", 0.4901, 0.132, 0.0766], ["Br", "4a", 0.2785, 0.3263, 0.7948], ["Br", "4a", 0.2901, 0.46, 0.6397], ["Br", "4a", 0.3119, 0.2344, 0.2777], ["Br", "4a", 0.3645, 0.02, 0.3069]], "relaxed_in": "r²SCAN+rVV10", "starting_structure": "a measured one from the Crystallography Open Database"}, "ground_state": {"method": "r²SCAN+rVV10", "program": "our DFT code", "energy_above_hull_meV_per_atom": 88, "magnetic_order": "none"}, "notes_on_the_results": {"notes": ["The limits are from vacancies of C, H and Br; interstitial C, H and Br; the antisites C on H, C on Br, H on C, H on Br, Br on C and Br on H. Of the sites of C, H and Br, only three each were calculated. Net charges are in brackets, with any spin. The elements' usual charges are no guide here, so each is taken with its electrons paired at growing charges of both signs, up to one that is too great for it, and beyond 4 only as far as its ions' full charges lead. Unpaired electrons are tried where one of those states has a level for them. A listed state needn't be the defect's stable one anywhere in the gap, and at a high charge may include carriers that the host traps beside it. A defect that rebuilds its bonds in a way that wasn't calculated may cost less, which would make a limit too hopeful. The supercell has 204 atoms, and its images lie 11.4 Å apart. There, at one mean-value k-point, away from Γ, VASP relaxed 252 defect structures with PBEsol, and then, with r²SCAN+rVV10, each defect's best at each charge that it held. A relaxation stops, often at its first step in the second functional, once it is predicted to gain under 4 meV more in the first or 8 meV in the second, and that gain is counted. One that runs out of steps may have up to 50 meV left. The size correction (after Kumagai and Oba) uses a static permittivity of 2.9 to 3.2 by axis.", "Aligned by the mean electrostatic potential, HSE06's valence-band top lies 0.48 eV below r²SCAN+rVV10's, and its conduction-band bottom 0.47 eV above r²SCAN+rVV10's, whose gap is 4.41 eV with the supercell's settings. The chemical potentials are bounded by the crystal's competing phases, calculated in our DFT code with r²SCAN+rVV10 at 0 K, and by H₂ at 1000 K and 1 bar, with free energies from CODATA and the NIST-JANAF tables. Any lower form of its own formula is ignored. These energies put the crystal 88 meV per atom above its competing phases of other formulas, so it is taken as level with them, which narrows the chemical potentials' range or fixes them. No growth is in equilibrium with so unstable a crystal. Its own atoms' chemical potentials are on average 0.09 eV higher than those that are used, and one element's may be many times that, which could shift a limit either way.", "p-type limit: not settled, since the atoms didn't settle around one form of H on C (+), which might pin first. The structures that did settle put it at 0.40 eV or more, counted from the valence-band top into the gap. With the Fermi level at that value, H on C (+) costs nothing. This is with chemical potentials, counted from the elements at 0 K, of 0.00 eV for C, −0.32 eV for H and −0.21 eV for Br, in equilibrium with elemental C, solid HBr from the Materials Project and solid CH₄ from the Materials Project. By these energies the crystal can't form from H₂ at 1000 K and 1 bar (−0.71 eV for H).", "In that growth, with the Fermi level at the valence-band top, the formation energies, in the order in which the donors would pin it, are −0.40 eV for H on C (+), −0.01 eV for interstitial H (+), 0.26 eV for the H vacancy (+), 0.61 eV for the Br vacancy (+), 0.85 eV for interstitial Br (+), 1.06 eV for Br on C (+), 1.48 eV for interstitial C (+, spin 1/2), 4.07 eV for C on H (+) and 4.51 eV for C on Br (+). For a lower form of interstitial Br (+), a lower form of C on H (+), a lower form of C on Br (+), H on C (3+), a lower form of Br on C (+) and Br on C (3+) there is only a rough estimate from PBEsol, by which each would pin the Fermi level later. H on C (+) has 1 C at 1.10 Å, where C had 2 H at 1.09 Å (of which 2 H are now 2.32 to 2.51 Å away), and lies 1.7 Å off the site, and 2 H atoms have moved 1.5 to 1.6 Å away from the defect's site.", "n-type limit: 2.82 eV, counted from the conduction-band bottom into the gap. With the Fermi level there, H on C (−) costs nothing. This is in the same growth.", "In that growth, with the Fermi level at the conduction-band bottom, the formation energies, in the order in which the acceptors would pin it, are −2.82 eV for H on C (−), −2.31 eV for interstitial H (−), −1.99 eV for interstitial Br (−), −1.58 eV for the H vacancy (−), −1.52 eV for the Br vacancy (−), 2.76 eV for C on H (2−, spin 1/2), 2.32 eV for interstitial C (−, spin 1/2), 2.65 eV for C on H (−) and 4.29 eV for C on Br (−). Where a defect costs more at a greater charge, by these energies it never takes that charge with the Fermi level in the gap. For the C vacancy (2−), the C vacancy (4−), the H vacancy (3−), the Br vacancy (3−), interstitial C (2−), interstitial C (4−), interstitial C (3−), interstitial H (3−), interstitial Br (3−), a lower form of C on H (−), C on H (3−), a lower form of C on Br (−), C on Br (3−), C on Br (2−), H on C (3−), H on Br (2−), H on Br (4−), Br on C (−), Br on C (3−), Br on C (5−), Br on H (2−) and Br on H (4−) there is only a rough estimate from PBEsol, by which each would pin the Fermi level later. H on C (−) has 1 C at 1.09 Å, where C had 1 H at 1.09 Å (of which 1 H is now 2.32 Å away), and lies 1.5 Å off the site, and 2 H atoms have moved 1.3 Å off their sites.", "HSE06 often falls short in a gap this wide. DD-RSH-CAM, a hybrid whose exact exchange follows the crystal's screening in r²SCAN, puts the band edges 7.2 eV apart, by our DFT code and without spin–orbit coupling. With its edges in place of HSE06's, the same defects would give an n-type limit of 3.72 eV. In our tests on four oxides and nitrides, published n-type limits lay within about 0.2 eV of DD-RSH-CAM's, and three p-type ones between the two hybrids'.", "The C vacancy (2+), the C vacancy (4+), the C vacancy (+), the C vacancy (3+), the H vacancy (3+), the H vacancy (2+), the Br vacancy (3+), the Br vacancy (2+), interstitial C (2+), interstitial C (4+), interstitial C (3+), interstitial H (3+), interstitial H (2+), interstitial Br (3+), interstitial Br (2+), C on H (3+), C on H (2+), C on Br (3+), C on Br (2+), H on Br (2+), H on Br (+), Br on H (2+) and Br on H (+) are left out, since each doesn't hold that charge here, and takes electrons from the valence band or from distant atoms. Whether a defect holds a charge was tested only in PBEsol or r²SCAN, so a state that is left out might be held with the Fermi level between r²SCAN's band edge and HSE06's. One of the runs for each of C on Br (+) and interstitial C (4−) gave no usable energy, so a cheaper form may have been missed."]}, "run_times": {"this_property": ["Our DFT code, r²SCAN single point, 2 runs (68 atoms): 12 s (15 k-points) and 27 s (60 k-points) on 16 vCPUs (AMD EPYC).", "Our DFT code, r²SCAN single point with band energies, 3 runs (68 atoms): from 17 s (15 k-points, bands at 13 k-points) to 29 s (15 k-points, bands at 35 k-points) on 16 vCPUs (AMD EPYC), summing to 65 s.", "Our DFT code, HSE06 single point with band energies (68 atoms, 9 k-points, bands at 2 k-points): 2.0 min on 32 vCPUs (AMD EPYC).", "Our DFT code, r²SCAN DFPT Γ-point phonons, permittivity and Born charges with their ground state (68 atoms, 15 k-points, further k-points of its own for the field's response): 5.5 min on 16 vCPUs (AMD EPYC).", "pydefect, finite-size charge corrections, 274 runs: 2 to 6 s each on 4 vCPUs, summing to 14 min.", "Our DFT code, r²SCAN DFPT permittivity and Born charges with their ground state (68 atoms, 15 k-points, further k-points of its own for the field's response): 33 s on 16 vCPUs (AMD EPYC).", "Our DFT code, RPA@r²SCAN dielectric matrix at one q-point with its ground state (68 atoms, 3 k-points, 3,046 empty bands, 100 eV screening cutoff): 8.2 min on 16 vCPUs (Intel Xeon).", "Our DFT code, DD-RSH-CAM single point (68 atoms, 9 k-points): 3.4 min on 32 vCPUs (AMD EPYC).", "Our DFT code, DD-RSH-CAM's screened stand-in single point with band energies (68 atoms, 9 k-points, bands at 2 k-points): 1.8 min on 32 vCPUs (AMD EPYC).", "Its runs, timed or not, include those on the perfect crystal, and any on an element, but not those behind its hull of competing phases."]}}